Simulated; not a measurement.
{"formula": "Cu5Au3Zn3", "space_group": "Cm", "property": "relaxed structure and formation energy", "method": {"name": "r²SCAN", "program": "dft", "known_error": "On alloys and other crystals with few anions or none in our tests, it missed measured formation enthalpies by 0.05 eV per atom and volumes by 1.5% on average. Its competing phases and elements may have used any of our builds. Put on one zero, their energies agreed within 0.13 meV per atom in nine of ten, but about one magnetic run in fifty ended in another state."}, "notes": ["A learned potential took the relaxation's first steps, and DFT finished it. No distortion of lower symmetry was looked for, except any that an order of spins or orbitals brings, so the crystal may be unstable against one.", "The values with spin–orbit coupling rest on a further run, with no atom moved. All the others leave it out.", "The hull is built from a list of measured and predicted phases of these elements, in the same method. Most of those were relaxed by a learned potential and then loosely by DFT, which in a few left the potential's cell as it was.", "In our tests the cohesive energies of 22 transition metals missed by 0.4 eV per atom on average, and a compound carries its elements' errors in proportion.", "The states at the Fermi level are averaged over about 0.1 eV.", "A label such as Cu1 counts that element's sites, in the structure's order.", "The formation energy is relative to fcc Cu, fcc Au and hcp Zn.", "Our list of phases has no other structure of this formula, so none was compared."], "structure": {"cell": {"a": 7.533, "b": 10.114, "c": 4.477, "beta": 113.62}, "sites": [["Cu", "2a", 0, 0, 0], ["Cu", "4b", 0.1643, 0.3648, 0.6125], ["Cu", "4b", 0.2987, 0.1305, 0.3899], ["Au", "2a", 0.6924, 0, 0.1319], ["Au", "4b", 0.4755, 0.2331, 0.9969], ["Zn", "2a", 0.3046, 0, 0.8989], ["Zn", "4b", 0.4928, 0.363, 0.5092]], "relaxed_in": "r²SCAN", "before_relaxation": {"source": "a calculated one from the Alexandria database", "space_group": "Cm", "cell": {"a": 7.658, "b": 10.298, "c": 4.51, "beta": 113.63}, "sites": [["Cu", "2a", 0, 0, 0], ["Cu", "4b", 0.1663, 0.365, 0.6154], ["Cu", "4b", 0.2984, 0.1308, 0.3884], ["Au", "2a", 0.694, 0, 0.1339], ["Au", "4b", 0.4768, 0.2322, 0.9986], ["Zn", "2a", 0.3059, 0, 0.9001], ["Zn", "4b", 0.4937, 0.3622, 0.5106]]}}, "values": {"formation_energy_eV_per_atom": -0.066, "energy_above_hull_meV_per_atom": 67, "cohesive_energy_eV_per_atom": 3.17, "band_gap_eV": 0.0, "states_at_fermi_level_per_eV_per_atom": 0.27, "unenhanced_sommerfeld_coefficient_mJ_per_K2_per_mol_of_atoms": 0.63, "density_g_per_cm3": 11.74, "volume_Å3_per_atom": 14.21, "magnetic_order": "none", "formation_energy_with_spin_orbit_eV_per_atom": -0.075, "band_gap_with_spin_orbit_eV": 0.0, "states_at_fermi_level_with_spin_orbit_per_eV_per_atom": 0.27, "dimensions_of_bonding": 3, "is_polar": true, "nearest_neighbours_Å": {"Cu–Zn": 2.51, "Cu–Cu": 2.53, "Au–Zn": 2.6, "Cu–Au": 2.61}, "neighbours": {"Cu1": "5 Zn (1 at 2.51, 2 at 2.58 and 2 at 2.69 Å), 4 Cu (2 at 2.59 and 2 at 2.79 Å) and 3 Au (1 at 2.61 and 2 at 2.70 Å) [cuboctahedron]", "Cu2": "4 Cu at 2.53 to 2.91 Å, 2 Zn at 2.59 and 2.69 Å and 5 Au at 2.63 to 2.82 Å", "Cu3": "4 Cu at 2.53 to 2.91 Å, 4 Zn at 2.57 to 2.71 Å and 3 Au (1 at 2.71, 1 at 2.74 and 1 at 2.80 Å)", "Au1": "5 Cu (1 at 2.61 and 4 at 2.63 Å), 3 Zn (2 at 2.61 and 1 at 2.68 Å) and 2 Au at 2.79 Å", "Au2": "3 Zn (2 at 2.60 and 1 at 2.64 Å), 7 Cu at 2.65 to 2.82 Å and 1 Au at 2.79 Å", "Zn1": "5 Cu (1 at 2.51, 2 at 2.58 and 2 at 2.62 Å), 3 Au (2 at 2.64 and 1 at 2.68 Å) and 2 Zn at 2.68 Å", "Zn2": "6 Cu at 2.57 to 2.71 Å, 3 Au (2 at 2.60 and 1 at 2.61 Å) and 2 Zn at 2.68 and 2.77 Å"}, "lowest_mixture_of_other_formulas": [{"formula": "Cu2AuZn", "space_group": "P4/mmm", "share_of_atoms": 0.909, "formation_energy_eV_per_atom": -0.124, "structure_is_from": "Alexandria"}, {"formula": "AuZn", "space_group": "P2_13", "share_of_atoms": 0.091, "formation_energy_eV_per_atom": -0.232, "structure_is_by_analogy": true}], "energy_above_that_mixture_meV_per_atom": 67}, "notes_on_the_results": {"notes": ["The AuZn in the mixture lies 10 meV per atom below a measured form, which is in space group Pm-3m (COD 1510322).", "No lower state came from starting with parallel spins."]}, "run_times": {"relaxation_and_ground_state": ["The learned potential PET-MAD, first guess at the structure, which DFT may not use (11 atoms): 11 s on 4 vCPUs (Intel Xeon).", "r²SCAN single point, 2 runs (11 atoms): 22 s (200 k-points, light settings) and 39 s (60 k-points, spin-polarised) on 4 vCPUs (Intel Xeon).", "r²SCAN single point, 3 runs (11 atoms): from 9 s (200 k-points, spin-polarised, light settings) to 18 s (624 k-points) on 16 vCPUs (AMD EPYC), summing to 37 s.", "r²SCAN relaxation, 2 runs (11 atoms, 5 steps): 15 s (256 k-points) and 25 s (624 k-points) on 16 vCPUs (AMD EPYC).", "r²SCAN single point with band energies (11 atoms, 288 k-points, bands at 436 k-points): 34 s on 16 vCPUs (AMD EPYC).", "r²SCAN single point with density of states (11 atoms, 135 k-points, 1,080-point k-mesh for the density of states): 35 s on 16 vCPUs (Intel Xeon).", "r²SCAN+SOC single point with density of states (11 atoms, 135 k-points, 1,080-point k-mesh for the density of states): 1.8 min on 16 vCPUs (Intel Xeon).", "Together these used 72 vCPU-minutes."]}}